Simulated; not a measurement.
{"formula": "Ag8Au2Ga", "space_group": "C2/m", "property": "optical response and colour of a metal", "method": {"name": "r²SCAN", "program": "dft", "known_error": "In our tests on 21 metals, its reflectance near 633 nm missed the measured one by 4 percentage points in the median, but by 19 to 28 in copper, TiN and AuAl₂, and in an earlier test by 38 in VN."}, "notes": ["The spectrum is that of independent particles, without local fields or spin–orbit coupling. The free electrons' damping isn't calculated, but taken as 0.1 eV. The transitions between bands are smeared by 0.1 eV, and their lifetimes, which would smooth peaks and dips, are left out.", "A reflectance is a flat surface's at normal incidence, and the colour is that of its mirror reflection in daylight. They and ε are means over polarisations. The film is free-standing and has that mean ε, and the sunlight is AM1.5G. The sphere is far smaller than the wavelength, and a value for a range is a mean over photon energy.", "r²SCAN puts the filled d bands of Ag too high, so any transitions from them begin too low, in a true metal by some tenths of an eV.", "The lowest plasmon is taken as the first energy at which ε₁ rises through zero with an ε₂ under 2, or under 5 if that zero is sharp."], "values": {"unscreened_plasma_energy_of_free_electrons_eV": 7.23, "least_unscreened_plasma_energy_over_polarisations_eV": 6.87, "polarisation_of_plasmon_and_onset": "none, as they are those of the mean ε", "lowest_plasmon_eV": null, "interband_onset_eV": null, "reflectance_percent": {"450 nm": 66, "550 nm": 86, "633 nm": 89, "650 nm": 90}, "permittivity_at_633_nm": {"ε1": -18, "ε2": 4.9}, "interband_ε2": {"0.5 eV": 113, "0.75 eV": 56, "1 eV": 28, "1.25 eV": 14, "1.5 eV": 8.1, "2 eV": 4.0, "3 eV": 3.9, "5 eV": 4.0}, "plasmonic_quality_−ε1/ε2_at_633_nm": 3.7, "colour_CIELAB": {"L*": 94, "a*": -3, "b*": 14, "C*": 15}, "sunlight_absorbed_by_an_opaque_piece_percent": 15, "daylight_through_a_10_nm_film_percent": 48, "width_of_hyperbolic_range_eV": 0.0, "absorption_of_a_small_sphere_in_water_um2_per_um3": {"400 to 700 nm": 35, "700 to 1350 nm": 1.2}, "mean_interband_ε2_from_800_to_2500_nm": 37}, "structure": {"cell": {"a": 14.818, "b": 4.095, "c": 6.453, "beta": 104.96}, "sites": [["Ag", "4i", 0.0896, 0, 0.4487], ["Ag", "4i", 0.1806, 0, 0.9095], ["Ag", "4i", 0.3642, 0, 0.8203], ["Ag", "4i", 0.455, 0, 0.2701], ["Au", "4i", 0.2744, 0, 0.3637], ["Ga", "2a", 0, 0, 0]], "relaxed_in": "r²SCAN", "starting_structure": "a calculated one from the Alexandria database"}, "ground_state": {"method": "r²SCAN", "program": "dft", "energy_above_hull_meV_per_atom": 35, "magnetic_order": "none"}, "notes_on_the_results": {"notes": ["The free electrons' plasma energy is 7.23 eV (7.4 along b, 7.3 at 34° from a and 6.9 at 49° from c). The mean ε₁ first rises through zero at 6.93 eV, but with an ε₂ of 2.7 that is too damped to count as a plasmon. With such a loss a zero counts only if its width is under a fifth of its energy, and this one's width is more than that energy. The mean ε has no plasmon up to 23 eV.", "Up to 8 eV, the mean ε₂ of the transitions between bands has a local peak of 5.5 at 3.7 eV. It is already over 1 at 0.3 eV, the lowest energy that is looked at, so no onset is given.", "Between 0.5 and 5 eV, a small sphere of it in water absorbs with its most prominent peak at 2.90 eV, where its cross-section for each volume is 81 μm² per μm³ and ε is −4.3 + 3.4i for the polarisation that absorbs most. By 5 eV that cross-section has risen further, to 101. The sphere's plasmon needs ε₁ near −3.5 and a small ε₂.", "From 6.88 eV to 7.01 eV, ε₁ is negative for one polarisation and positive for another. But to count as hyperbolic it has to be larger in size than ε₂ in both, and no such range is 0.05 eV wide. Within that stretch it comes nearest at 6.94 eV, where ε is −0.04 + 2.7i at 23° from c and 0.05 + 2.6i along b."]}, "run_times": {"this_property": ["r²SCAN single point with independent-particle optics (11 atoms, 360 k-points, 180-point k-mesh for the optics, 161 bands, k·p interpolation between the k-points): 71 s on 16 vCPUs (Intel Xeon)."]}}